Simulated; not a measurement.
{"series": "Responses to fields and strains: ZrO2 with 1 Ge on cation sites and n uncompensated anion vacancies, in a cell of 32 formula units, stress-free", "what_changes": "the number n", "about": "These values are gathered from the members' own records, and the series may have further members that aren't given here. A pair of members is compared in the methods that have both. The methods disagree on it if two put it in opposite orders, each by more than any stated margin, and it's otherwise too close to tell if one is within that margin. Signs are counted likewise. A percentage is null where the mean size is within the margin. Agreement between methods doesn't show that they're right.", "quantities": [{"quantity": "the polar phase's mean static permittivity", "methods_and_checks": ["DFT, for one domain at 0 K, from structures that the learned potential PET-MAD proposed. Each functional has its own relaxations. Against measurements, the static permittivity of stress-free cells in r²SCAN+rVV10 had errors of −31 to +145% (8 values) in HfO2 and its alloys and −11 to +27% (6 values) in ZrO2 and its alloys."], "members": [{"member": "n = 0 (Zr31GeO64)", "r²SCAN+rVV10": 25.4, "r²SCAN": 26.4, "PBEsol": 26.7, "LDA": 24.8, "HSE06": 25.4}, {"member": "n = 1 (Zr31GeO63)", "r²SCAN+rVV10": 25.6, "r²SCAN": 26.1, "PBEsol": 27.9, "LDA": 26.3, "HSE06": 25.0}, {"member": "n = 2 (Zr31GeO62)", "r²SCAN+rVV10": 25.4, "r²SCAN": 26.2, "PBEsol": 26.8, "LDA": 25.2, "HSE06": 25.2}], "agreement": {"margin": 0.3, "all methods": {"on_each_member's_sign": {"agree": 3, "disagree": 0}, "on_each_pair's_order": {"agree": 0, "disagree": 1, "too_close_to_tell": 2}}, "r²SCAN against r²SCAN+rVV10": {"on_each_member's_sign": {"agree": 3, "disagree": 0}, "on_each_pair's_order": {"agree": 0, "disagree": 0, "too_close_to_tell": 3}, "mean_difference": 0.767, "mean_absolute_difference_as_percent_of_the_mean_size": 3.0, "mean_absolute_difference_in_changes_between_members_as_percent_of_their_mean_size": null}, "PBEsol against r²SCAN+rVV10": {"on_each_member's_sign": {"agree": 3, "disagree": 0}, "on_each_pair's_order": {"agree": 0, "disagree": 0, "too_close_to_tell": 3}, "mean_difference": 1.67, "mean_absolute_difference_as_percent_of_the_mean_size": 6.5, "mean_absolute_difference_in_changes_between_members_as_percent_of_their_mean_size": null}, "LDA against r²SCAN+rVV10": {"on_each_member's_sign": {"agree": 3, "disagree": 0}, "on_each_pair's_order": {"agree": 0, "disagree": 0, "too_close_to_tell": 3}, "mean_difference": -0.0333, "mean_absolute_difference_as_percent_of_the_mean_size": 2.0, "mean_absolute_difference_in_changes_between_members_as_percent_of_their_mean_size": null}, "HSE06 against r²SCAN+rVV10": {"on_each_member's_sign": {"agree": 3, "disagree": 0}, "on_each_pair's_order": {"agree": 0, "disagree": 0, "too_close_to_tell": 3}, "mean_difference": -0.267, "mean_absolute_difference_as_percent_of_the_mean_size": 1.0, "mean_absolute_difference_in_changes_between_members_as_percent_of_their_mean_size": null}}}, {"quantity": "the polar phase's e33, in C/m²", "methods_and_checks": ["DFT, for one domain at 0 K, from structures that the learned potential PET-MAD proposed. Each functional has its own relaxations. Signs are for an axis along the polarisation, as counted from the fluorite structure. This quantity wasn't checked against measurements in HfO2 or ZrO2."], "members": [{"member": "n = 0 (Zr31GeO64)", "r²SCAN+rVV10": -1.74, "r²SCAN": -1.58, "PBEsol": -1.63, "LDA": -1.83, "HSE06": -1.51}, {"member": "n = 1 (Zr31GeO63)", "r²SCAN+rVV10": -1.7, "r²SCAN": -1.49, "PBEsol": -1.65, "LDA": -1.8, "HSE06": -1.39}, {"member": "n = 2 (Zr31GeO62)", "r²SCAN+rVV10": -1.66, "r²SCAN": -1.44, "PBEsol": -1.59, "LDA": -1.87, "HSE06": -1.34}], "agreement": {"margin": 0.015, "all methods": {"on_each_member's_sign": {"agree": 3, "disagree": 0}, "on_each_pair's_order": {"agree": 0, "disagree": 3}}, "r²SCAN against r²SCAN+rVV10": {"on_each_member's_sign": {"agree": 3, "disagree": 0}, "on_each_pair's_order": {"agree": 3, "disagree": 0}, "mean_difference": 0.197, "mean_absolute_difference_as_percent_of_the_mean_size": 11.6, "mean_absolute_difference_in_changes_between_members_as_percent_of_their_mean_size": 75.0}, "PBEsol against r²SCAN+rVV10": {"on_each_member's_sign": {"agree": 3, "disagree": 0}, "on_each_pair's_order": {"agree": 2, "disagree": 1}, "mean_difference": 0.0767, "mean_absolute_difference_as_percent_of_the_mean_size": 4.5, "mean_absolute_difference_in_changes_between_members_as_percent_of_their_mean_size": 75.0}, "LDA against r²SCAN+rVV10": {"on_each_member's_sign": {"agree": 3, "disagree": 0}, "on_each_pair's_order": {"agree": 1, "disagree": 2}, "mean_difference": -0.133, "mean_absolute_difference_as_percent_of_the_mean_size": 7.8, "mean_absolute_difference_in_changes_between_members_as_percent_of_their_mean_size": 150.0}, "HSE06 against r²SCAN+rVV10": {"on_each_member's_sign": {"agree": 3, "disagree": 0}, "on_each_pair's_order": {"agree": 3, "disagree": 0}, "mean_difference": 0.287, "mean_absolute_difference_as_percent_of_the_mean_size": 16.9, "mean_absolute_difference_in_changes_between_members_as_percent_of_their_mean_size": 112.5}}}, {"quantity": "the polar phase's d33 with its plane clamped, in pm/V", "methods_and_checks": ["DFT, for one domain at 0 K, from structures that the learned potential PET-MAD proposed. Each functional has its own relaxations. Signs are for an axis along the polarisation, as counted from the fluorite structure. This quantity wasn't checked against measurements in HfO2 or ZrO2."], "members": [{"member": "n = 0 (Zr31GeO64)", "r²SCAN+rVV10": -4.6, "r²SCAN": -4.14, "PBEsol": -4.46, "LDA": -4.87, "HSE06": -3.83}, {"member": "n = 1 (Zr31GeO63)", "r²SCAN+rVV10": -4.88, "r²SCAN": -4.22, "PBEsol": -4.82, "LDA": -5.08, "HSE06": -3.77}, {"member": "n = 2 (Zr31GeO62)", "r²SCAN+rVV10": -4.86, "r²SCAN": -4.17, "PBEsol": -4.84, "LDA": -5.56, "HSE06": -3.69}], "agreement": {"margin": 0.05, "all methods": {"on_each_member's_sign": {"agree": 3, "disagree": 0}, "on_each_pair's_order": {"agree": 0, "disagree": 3}}, "r²SCAN against r²SCAN+rVV10": {"on_each_member's_sign": {"agree": 3, "disagree": 0}, "on_each_pair's_order": {"agree": 1, "disagree": 0, "too_close_to_tell": 2}, "mean_difference": 0.603, "mean_absolute_difference_as_percent_of_the_mean_size": 12.6, "mean_absolute_difference_in_changes_between_members_as_percent_of_their_mean_size": 82.1}, "PBEsol against r²SCAN+rVV10": {"on_each_member's_sign": {"agree": 3, "disagree": 0}, "on_each_pair's_order": {"agree": 2, "disagree": 0, "too_close_to_tell": 1}, "mean_difference": 0.0733, "mean_absolute_difference_as_percent_of_the_mean_size": 1.5, "mean_absolute_difference_in_changes_between_members_as_percent_of_their_mean_size": 42.9}, "LDA against r²SCAN+rVV10": {"on_each_member's_sign": {"agree": 3, "disagree": 0}, "on_each_pair's_order": {"agree": 2, "disagree": 0, "too_close_to_tell": 1}, "mean_difference": -0.39, "mean_absolute_difference_as_percent_of_the_mean_size": 8.2, "mean_absolute_difference_in_changes_between_members_as_percent_of_their_mean_size": 178.6}, "HSE06 against r²SCAN+rVV10": {"on_each_member's_sign": {"agree": 3, "disagree": 0}, "on_each_pair's_order": {"agree": 0, "disagree": 2, "too_close_to_tell": 1}, "mean_difference": 1.02, "mean_absolute_difference_as_percent_of_the_mean_size": 21.3, "mean_absolute_difference_in_changes_between_members_as_percent_of_their_mean_size": 142.9}}}, {"quantity": "the tetragonal phase's mean static permittivity", "methods_and_checks": ["DFT, for one domain at 0 K, from structures that the learned potential PET-MAD proposed. Each functional has its own relaxations. Against measurements, the static permittivity of stress-free cells in r²SCAN+rVV10 had errors of −31 to +145% (8 values) in HfO2 and its alloys and −11 to +27% (6 values) in ZrO2 and its alloys."], "members": [{"member": "n = 0 (Zr31GeO64)", "r²SCAN+rVV10": 42.0, "r²SCAN": 48.1, "PBEsol": 44.0, "LDA": 34.7, "HSE06": 45.1}, {"member": "n = 1 (Zr31GeO63)", "r²SCAN+rVV10": 44.6, "r²SCAN": 50.6, "PBEsol": 47.4, "LDA": 37.6, "HSE06": 48.1}, {"member": "n = 2 (Zr31GeO62)", "r²SCAN+rVV10": 44.7, "r²SCAN": 49.1, "PBEsol": 48.2, "LDA": 37.7, "HSE06": 46.7}], "agreement": {"margin": 0.4, "all methods": {"on_each_member's_sign": {"agree": 3, "disagree": 0}, "on_each_pair's_order": {"agree": 2, "disagree": 1}}, "r²SCAN against r²SCAN+rVV10": {"on_each_member's_sign": {"agree": 3, "disagree": 0}, "on_each_pair's_order": {"agree": 2, "disagree": 0, "too_close_to_tell": 1}, "mean_difference": 5.5, "mean_absolute_difference_as_percent_of_the_mean_size": 12.6, "mean_absolute_difference_in_changes_between_members_as_percent_of_their_mean_size": 63.0}, "PBEsol against r²SCAN+rVV10": {"on_each_member's_sign": {"agree": 3, "disagree": 0}, "on_each_pair's_order": {"agree": 2, "disagree": 0, "too_close_to_tell": 1}, "mean_difference": 2.77, "mean_absolute_difference_as_percent_of_the_mean_size": 6.3, "mean_absolute_difference_in_changes_between_members_as_percent_of_their_mean_size": 55.6}, "LDA against r²SCAN+rVV10": {"on_each_member's_sign": {"agree": 3, "disagree": 0}, "on_each_pair's_order": {"agree": 2, "disagree": 0, "too_close_to_tell": 1}, "mean_difference": -7.1, "mean_absolute_difference_as_percent_of_the_mean_size": 16.2, "mean_absolute_difference_in_changes_between_members_as_percent_of_their_mean_size": 11.1}, "HSE06 against r²SCAN+rVV10": {"on_each_member's_sign": {"agree": 3, "disagree": 0}, "on_each_pair's_order": {"agree": 2, "disagree": 0, "too_close_to_tell": 1}, "mean_difference": 2.87, "mean_absolute_difference_as_percent_of_the_mean_size": 6.5, "mean_absolute_difference_in_changes_between_members_as_percent_of_their_mean_size": 55.6}}}, {"quantity": "the monoclinic phase's mean static permittivity", "methods_and_checks": ["DFT, for one domain at 0 K, from structures that the learned potential PET-MAD proposed. Each functional has its own relaxations. Against measurements, the static permittivity of stress-free cells in r²SCAN+rVV10 had errors of −31 to +145% (8 values) in HfO2 and its alloys and −11 to +27% (6 values) in ZrO2 and its alloys."], "members": [{"member": "n = 0 (Zr31GeO64)", "r²SCAN+rVV10": 19.7, "r²SCAN": 20.1, "PBEsol": 20.6, "LDA": 19.5, "HSE06": 19.2}, {"member": "n = 1 (Zr31GeO63)", "r²SCAN+rVV10": 19.7, "r²SCAN": 20.0, "PBEsol": 20.7, "LDA": 19.7, "HSE06": 19.2}, {"member": "n = 2 (Zr31GeO62)", "r²SCAN+rVV10": 19.6, "r²SCAN": 19.9, "PBEsol": 20.6, "LDA": 19.6, "HSE06": 19.1}], "agreement": {"margin": 0.2, "all methods": {"on_each_member's_sign": {"agree": 3, "disagree": 0}, "on_each_pair's_order": {"agree": 0, "disagree": 0, "too_close_to_tell": 3}}, "r²SCAN against r²SCAN+rVV10": {"on_each_member's_sign": {"agree": 3, "disagree": 0}, "on_each_pair's_order": {"agree": 0, "disagree": 0, "too_close_to_tell": 3}, "mean_difference": 0.333, "mean_absolute_difference_as_percent_of_the_mean_size": 1.7, "mean_absolute_difference_in_changes_between_members_as_percent_of_their_mean_size": null}, "PBEsol against r²SCAN+rVV10": {"on_each_member's_sign": {"agree": 3, "disagree": 0}, "on_each_pair's_order": {"agree": 0, "disagree": 0, "too_close_to_tell": 3}, "mean_difference": 0.967, "mean_absolute_difference_as_percent_of_the_mean_size": 4.9, "mean_absolute_difference_in_changes_between_members_as_percent_of_their_mean_size": null}, "LDA against r²SCAN+rVV10": {"on_each_member's_sign": {"agree": 3, "disagree": 0}, "on_each_pair's_order": {"agree": 0, "disagree": 0, "too_close_to_tell": 3}, "mean_difference": -0.0667, "mean_absolute_difference_as_percent_of_the_mean_size": 0.3, "mean_absolute_difference_in_changes_between_members_as_percent_of_their_mean_size": null}, "HSE06 against r²SCAN+rVV10": {"on_each_member's_sign": {"agree": 3, "disagree": 0}, "on_each_pair's_order": {"agree": 0, "disagree": 0, "too_close_to_tell": 3}, "mean_difference": -0.5, "mean_absolute_difference_as_percent_of_the_mean_size": 2.5, "mean_absolute_difference_in_changes_between_members_as_percent_of_their_mean_size": null}}}]}